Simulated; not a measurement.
{"series": "A molecule breaks one of a surface atom's bonds (the etchant: HF; the surface: α-cristobalite SiO₂(101) with 4.9 single silanols per nm²; the site: 1; the bond: to OH; the atom's end groups: (OH); the atom's bonds to the solid: 3; the reacting element: Ge)", "what_changes": "the proton's relay", "about": "These values are gathered from the members' own records, and the series may have further members that aren't given here. A pair of members is compared in the methods that have both. The methods disagree on it if two put it in opposite orders, each by more than any stated margin, and it's otherwise too close to tell if one is within that margin. Signs are counted likewise. A percentage is null where the mean size is within the margin. Agreement between methods doesn't show that they're right.", "quantities": [{"quantity": "the barrier from the lowest earlier minimum on the surface to the saddle, in eV", "methods_and_checks": ["Plane-wave PAW DFT on slabs in VASP 6.6.1, with no zero-point terms. A learned potential proposed the structures, r²SCAN+rVV10 converged them, and any other method is a single point on those. Where 17 saddles from the same search were set against experiments, mostly for small molecules on silicon and metals, r²SCAN+rVV10's energy from the gas was off by 0.38 eV on average (70% of their mean size), and too low in 16. Against seven measured activation energies of eliminations from silanes, halodisilanes and germanes in the gas, r²SCAN+rVV10 with zero-point terms was off by 0.18 eV on average (8%), and missed our mark on the changes between like reactions (0.28 eV off, or about 100% of their mean size). On those molecules ωB97M-V (7%) and CCSD(T) (5%) met our marks. The highest step of one atom's removal didn't predict the measured activation energies of eight whole etches of Si and SiO₂, and missed our mark. Three of those, all by halogens or their atoms, had a stage for which no path to a stable product was found, and the other five were off by 0.8 eV on average (about 80%). These checks, and any counts of repeated searches, are from calculations in our DFT code, another code. The quickest 26 of 28 steps that were searched afresh in both codes had the same sort of outcome, though in one a search found only a part of the path. Their r²SCAN+rVV10 barriers and other energies differed by a mean 0.018 eV (under 2%), and by at most 0.05 eV but for two reaction energies (0.13 and 0.28 eV), whose searches probably found different products. The other 2 weren't compared. RPBE has no dispersion term, so can put a state that dispersion binds, as it does a large adsorbed molecule, far too high. The methods' agreement is therefore also counted without it. A value “on a cluster” is a hybrid's on the slab, corrected to the named method on a cluster that is cut from it, and so isn't independent of that hybrid's."]}, {"quantity": "the largest rise on the whole way from the reactants to the products, any desorption included, in eV", "methods_and_checks": ["Plane-wave PAW DFT on slabs in VASP 6.6.1, with no zero-point terms. A learned potential proposed the structures, r²SCAN+rVV10 converged them, and any other method is a single point on those. Where 17 saddles from the same search were set against experiments, mostly for small molecules on silicon and metals, r²SCAN+rVV10's energy from the gas was off by 0.38 eV on average (70% of their mean size), and too low in 16. Against seven measured activation energies of eliminations from silanes, halodisilanes and germanes in the gas, r²SCAN+rVV10 with zero-point terms was off by 0.18 eV on average (8%), and missed our mark on the changes between like reactions (0.28 eV off, or about 100% of their mean size). On those molecules ωB97M-V (7%) and CCSD(T) (5%) met our marks. The highest step of one atom's removal didn't predict the measured activation energies of eight whole etches of Si and SiO₂, and missed our mark. Three of those, all by halogens or their atoms, had a stage for which no path to a stable product was found, and the other five were off by 0.8 eV on average (about 80%). These checks, and any counts of repeated searches, are from calculations in our DFT code, another code. The quickest 26 of 28 steps that were searched afresh in both codes had the same sort of outcome, though in one a search found only a part of the path. Their r²SCAN+rVV10 barriers and other energies differed by a mean 0.018 eV (under 2%), and by at most 0.05 eV but for two reaction energies (0.13 and 0.28 eV), whose searches probably found different products. The other 2 weren't compared. RPBE has no dispersion term, so can put a state that dispersion binds, as it does a large adsorbed molecule, far too high. The methods' agreement is therefore also counted without it. A value “on a cluster” is a hybrid's on the slab, corrected to the named method on a cluster that is cut from it, and so isn't independent of that hybrid's."]}, {"quantity": "the saddle's energy from the gas, in eV", "methods_and_checks": ["Plane-wave PAW DFT on slabs in VASP 6.6.1, with no zero-point terms. A learned potential proposed the structures, r²SCAN+rVV10 converged them, and any other method is a single point on those. Where 17 saddles from the same search were set against experiments, mostly for small molecules on silicon and metals, r²SCAN+rVV10's energy from the gas was off by 0.38 eV on average (70% of their mean size), and too low in 16. Against seven measured activation energies of eliminations from silanes, halodisilanes and germanes in the gas, r²SCAN+rVV10 with zero-point terms was off by 0.18 eV on average (8%), and missed our mark on the changes between like reactions (0.28 eV off, or about 100% of their mean size). On those molecules ωB97M-V (7%) and CCSD(T) (5%) met our marks. The highest step of one atom's removal didn't predict the measured activation energies of eight whole etches of Si and SiO₂, and missed our mark. Three of those, all by halogens or their atoms, had a stage for which no path to a stable product was found, and the other five were off by 0.8 eV on average (about 80%). These checks, and any counts of repeated searches, are from calculations in our DFT code, another code. The quickest 26 of 28 steps that were searched afresh in both codes had the same sort of outcome, though in one a search found only a part of the path. Their r²SCAN+rVV10 barriers and other energies differed by a mean 0.018 eV (under 2%), and by at most 0.05 eV but for two reaction energies (0.13 and 0.28 eV), whose searches probably found different products. The other 2 weren't compared. RPBE has no dispersion term, so can put a state that dispersion binds, as it does a large adsorbed molecule, far too high. The methods' agreement is therefore also counted without it. A value “on a cluster” is a hybrid's on the slab, corrected to the named method on a cluster that is cut from it, and so isn't independent of that hybrid's."]}, {"quantity": "the adsorption energy, in eV", "methods_and_checks": ["Plane-wave PAW DFT on slabs in VASP 6.6.1, with no zero-point terms. A learned potential proposed the structures, r²SCAN+rVV10 converged them, and any other method is a single point on those. Where 17 saddles from the same search were set against experiments, mostly for small molecules on silicon and metals, r²SCAN+rVV10's energy from the gas was off by 0.38 eV on average (70% of their mean size), and too low in 16. Against seven measured activation energies of eliminations from silanes, halodisilanes and germanes in the gas, r²SCAN+rVV10 with zero-point terms was off by 0.18 eV on average (8%), and missed our mark on the changes between like reactions (0.28 eV off, or about 100% of their mean size). On those molecules ωB97M-V (7%) and CCSD(T) (5%) met our marks. The highest step of one atom's removal didn't predict the measured activation energies of eight whole etches of Si and SiO₂, and missed our mark. Three of those, all by halogens or their atoms, had a stage for which no path to a stable product was found, and the other five were off by 0.8 eV on average (about 80%). These checks, and any counts of repeated searches, are from calculations in our DFT code, another code. The quickest 26 of 28 steps that were searched afresh in both codes had the same sort of outcome, though in one a search found only a part of the path. Their r²SCAN+rVV10 barriers and other energies differed by a mean 0.018 eV (under 2%), and by at most 0.05 eV but for two reaction energies (0.13 and 0.28 eV), whose searches probably found different products. The other 2 weren't compared. RPBE has no dispersion term, so can put a state that dispersion binds, as it does a large adsorbed molecule, far too high. The methods' agreement is therefore also counted without it. A value “on a cluster” is a hybrid's on the slab, corrected to the named method on a cluster that is cut from it, and so isn't independent of that hybrid's."], "members": [{"member": "H₂O", "note": "Its own record lists a doubt.", "r²SCAN+rVV10": -1.37, "CCSD(T) on a cluster": -1.15, "HSE06-D3(BJ)": -1.27, "rev-vdW-DF2": -1.27, "RPBE": -0.75, "ωB97M-V on a cluster": -1.21}, {"member": "none", "r²SCAN+rVV10": -0.66, "CCSD(T) on a cluster": -0.57, "HSE06-D3(BJ)": -0.62, "rev-vdW-DF2": -0.59, "RPBE": -0.38, "ωB97M-V on a cluster": -0.59}], "agreement": {"margin": 0.03, "all methods but CCSD(T) on a cluster and RPBE and ωB97M-V on a cluster": {"on_each_member's_sign": {"agree": 2, "disagree": 0}, "on_each_pair's_order": {"agree": 1, "disagree": 0}}, "all methods": {"on_each_member's_sign": {"agree": 2, "disagree": 0}, "on_each_pair's_order": {"agree": 1, "disagree": 0}}, "HSE06-D3(BJ) against r²SCAN+rVV10": {"on_each_member's_sign": {"agree": 2, "disagree": 0}, "on_each_pair's_order": {"agree": 1, "disagree": 0}, "mean_difference": 0.07, "mean_absolute_difference_as_percent_of_the_mean_size": 6.9, "mean_absolute_difference_in_changes_between_members_as_percent_of_their_mean_size": 8.5}, "rev-vdW-DF2 against r²SCAN+rVV10": {"on_each_member's_sign": {"agree": 2, "disagree": 0}, "on_each_pair's_order": {"agree": 1, "disagree": 0}, "mean_difference": 0.085, "mean_absolute_difference_as_percent_of_the_mean_size": 8.4, "mean_absolute_difference_in_changes_between_members_as_percent_of_their_mean_size": 4.2}, "CCSD(T) on a cluster against r²SCAN+rVV10": {"on_each_member's_sign": {"agree": 2, "disagree": 0}, "on_each_pair's_order": {"agree": 1, "disagree": 0}, "mean_difference": 0.155, "mean_absolute_difference_as_percent_of_the_mean_size": 15.3, "mean_absolute_difference_in_changes_between_members_as_percent_of_their_mean_size": 18.3}, "RPBE against r²SCAN+rVV10": {"on_each_member's_sign": {"agree": 2, "disagree": 0}, "on_each_pair's_order": {"agree": 1, "disagree": 0}, "mean_difference": 0.45, "mean_absolute_difference_as_percent_of_the_mean_size": 44.3, "mean_absolute_difference_in_changes_between_members_as_percent_of_their_mean_size": 47.9}, "ωB97M-V on a cluster against r²SCAN+rVV10": {"on_each_member's_sign": {"agree": 2, "disagree": 0}, "on_each_pair's_order": {"agree": 1, "disagree": 0}, "mean_difference": 0.115, "mean_absolute_difference_as_percent_of_the_mean_size": 11.3, "mean_absolute_difference_in_changes_between_members_as_percent_of_their_mean_size": 12.7}}}, {"quantity": "the reaction energy, in eV", "methods_and_checks": ["Plane-wave PAW DFT on slabs in VASP 6.6.1, with no zero-point terms. A learned potential proposed the structures, r²SCAN+rVV10 converged them, and any other method is a single point on those. Where 17 saddles from the same search were set against experiments, mostly for small molecules on silicon and metals, r²SCAN+rVV10's energy from the gas was off by 0.38 eV on average (70% of their mean size), and too low in 16. Against seven measured activation energies of eliminations from silanes, halodisilanes and germanes in the gas, r²SCAN+rVV10 with zero-point terms was off by 0.18 eV on average (8%), and missed our mark on the changes between like reactions (0.28 eV off, or about 100% of their mean size). On those molecules ωB97M-V (7%) and CCSD(T) (5%) met our marks. The highest step of one atom's removal didn't predict the measured activation energies of eight whole etches of Si and SiO₂, and missed our mark. Three of those, all by halogens or their atoms, had a stage for which no path to a stable product was found, and the other five were off by 0.8 eV on average (about 80%). These checks, and any counts of repeated searches, are from calculations in our DFT code, another code. The quickest 26 of 28 steps that were searched afresh in both codes had the same sort of outcome, though in one a search found only a part of the path. Their r²SCAN+rVV10 barriers and other energies differed by a mean 0.018 eV (under 2%), and by at most 0.05 eV but for two reaction energies (0.13 and 0.28 eV), whose searches probably found different products. The other 2 weren't compared. RPBE has no dispersion term, so can put a state that dispersion binds, as it does a large adsorbed molecule, far too high. The methods' agreement is therefore also counted without it. A value “on a cluster” is a hybrid's on the slab, corrected to the named method on a cluster that is cut from it, and so isn't independent of that hybrid's. A relay comes back unchanged, so it can't change this energy. Any differences here only show which forms of the surface and the product each case's search found."], "members": [{"member": "H₂O", "note": "Its own record lists a doubt.", "r²SCAN+rVV10": -0.09, "CCSD(T) on a cluster": -0.08, "HSE06-D3(BJ)": -0.09, "rev-vdW-DF2": -0.07, "RPBE": -0.23, "ωB97M-V on a cluster": -0.1}, {"member": "none", "r²SCAN+rVV10": -0.09, "CCSD(T) on a cluster": -0.09, "HSE06-D3(BJ)": -0.1, "rev-vdW-DF2": -0.07, "RPBE": -0.24, "ωB97M-V on a cluster": -0.11}], "agreement": {"margin": 0.03, "all methods but CCSD(T) on a cluster and RPBE and ωB97M-V on a cluster": {"on_each_member's_sign": {"agree": 2, "disagree": 0}, "on_each_pair's_order": {"agree": 0, "disagree": 0, "too_close_to_tell": 1}}, "all methods": {"on_each_member's_sign": {"agree": 2, "disagree": 0}, "on_each_pair's_order": {"agree": 0, "disagree": 0, "too_close_to_tell": 1}}, "HSE06-D3(BJ) against r²SCAN+rVV10": {"on_each_member's_sign": {"agree": 2, "disagree": 0}, "on_each_pair's_order": {"agree": 0, "disagree": 0, "too_close_to_tell": 1}, "mean_difference": -0.005, "mean_absolute_difference_as_percent_of_the_mean_size": 5.6, "mean_absolute_difference_in_changes_between_members_as_percent_of_their_mean_size": null}, "rev-vdW-DF2 against r²SCAN+rVV10": {"on_each_member's_sign": {"agree": 2, "disagree": 0}, "on_each_pair's_order": {"agree": 0, "disagree": 0, "too_close_to_tell": 1}, "mean_difference": 0.02, "mean_absolute_difference_as_percent_of_the_mean_size": 22.2, "mean_absolute_difference_in_changes_between_members_as_percent_of_their_mean_size": null}, "CCSD(T) on a cluster against r²SCAN+rVV10": {"on_each_member's_sign": {"agree": 2, "disagree": 0}, "on_each_pair's_order": {"agree": 0, "disagree": 0, "too_close_to_tell": 1}, "mean_difference": 0.005, "mean_absolute_difference_as_percent_of_the_mean_size": 5.6, "mean_absolute_difference_in_changes_between_members_as_percent_of_their_mean_size": null}, "RPBE against r²SCAN+rVV10": {"on_each_member's_sign": {"agree": 2, "disagree": 0}, "on_each_pair's_order": {"agree": 0, "disagree": 0, "too_close_to_tell": 1}, "mean_difference": -0.145, "mean_absolute_difference_as_percent_of_the_mean_size": 161.1, "mean_absolute_difference_in_changes_between_members_as_percent_of_their_mean_size": null}, "ωB97M-V on a cluster against r²SCAN+rVV10": {"on_each_member's_sign": {"agree": 2, "disagree": 0}, "on_each_pair's_order": {"agree": 0, "disagree": 0, "too_close_to_tell": 1}, "mean_difference": -0.015, "mean_absolute_difference_as_percent_of_the_mean_size": 16.7, "mean_absolute_difference_in_changes_between_members_as_percent_of_their_mean_size": null}}}]}